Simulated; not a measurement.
{"formula": "LiIn", "space_group": "Fd-3m", "property": "optical response and colour of a metal", "method": {"name": "r²SCAN", "program": "dft", "known_error": "In our tests on 21 metals, its reflectance near 633 nm missed the measured one by 4 percentage points in the median, but by 19 to 28 in copper, TiN and AuAl₂, and in an earlier test by 38 in VN."}, "notes": ["The spectrum is that of independent particles, without local fields or spin–orbit coupling. The free electrons' damping isn't calculated, but taken as 0.1 eV. The transitions between bands are smeared by 0.1 eV, and their lifetimes, which would smooth peaks and dips, are left out.", "A reflectance is a flat surface's at normal incidence, and the colour is that of its mirror reflection in daylight. They and ε are means over polarisations. The film is free-standing and has that mean ε, and the sunlight is AM1.5G. The sphere is far smaller than the wavelength, and a value for a range is a mean over photon energy. The dip is the lowest clear local minimum from 390 to 750 nm, and its place is only rough.", "The lowest plasmon is taken as the first energy at which ε₁ rises through zero with an ε₂ under 2, or under 5 if that zero is sharp. The strongest peak of energy loss can lie far higher. Over 8 eV ε₁ often grazes zero, so the plasmon can be many eV wide, and another zero could have counted. Its energy hasn't been tested against measurement.", "The remaining notes are on the crystal's structure and ground state.", "A real form can lie above another if it is made at high pressure or temperature. DFT can also misrank two forms, as r²SCAN puts rutile above anatase, and hcp Co above bcc."], "structure": {"origin_choice": 2, "cell": {"a": 6.827}, "sites": [["Li", "8a", 0.125, 0.125, 0.125], ["In", "8b", 0.375, 0.375, 0.375]], "relaxed_in": "r²SCAN", "starting_structure": "a measured one from the Crystallography Open Database"}, "values": {"unscreened_plasma_energy_of_free_electrons_eV": 2.83, "lowest_plasmon_eV": 11.49, "interband_onset_eV": null, "reflectance_percent": {"450 nm": 67, "550 nm": 61, "633 nm": 57, "650 nm": 56}, "permittivity_at_633_nm": {"ε1": 13, "ε2": 32}, "dip_in_reflectance": {"wavelength_nm": 720, "reflectance_percent": 55}, "interband_ε2": {"0.5 eV": 4.6, "0.75 eV": 18, "1 eV": 38, "1.25 eV": 36, "1.5 eV": 30, "2 eV": 33, "3 eV": 25, "5 eV": 2.4}, "colour_CIELAB": {"L*": 82, "a*": 0, "b*": -5, "C*": 5}, "sunlight_absorbed_by_an_opaque_piece_percent": 41, "daylight_through_a_10_nm_film_percent": 11, "absorption_of_a_small_sphere_in_water_um2_per_um3": {"400 to 700 nm": 7.4, "700 to 1350 nm": 3.3}, "mean_interband_ε2_from_800_to_2500_nm": 27}, "ground_state": {"method": "r²SCAN", "program": "dft", "energy_above_hull_meV_per_atom": 12, "magnetic_order": "none"}, "notes_on_the_results": {"notes": ["The mean ε₁ first rises through zero at 0.49 eV, but with an ε₂ of 12 that is too damped to count as a plasmon. The lowest zero that is sharp, or has little loss, is the plasmon at 11.49 eV.", "Up to 8 eV, the mean ε₂ of the transitions between bands has local peaks of 40 at 1.1 eV and 35 at 2.4 eV. It is already over 1 at 0.3 eV, the lowest energy that is looked at, so no onset is given. A clear window, in which it stays under 1 just above the plasmon, is looked for only where the plasmon lies under 5 eV.", "The absorption of a small sphere of it in water has no strong, clear peak between 0.5 and 5 eV, but rises to 98 μm² per μm³ by 5 eV. The sphere's plasmon needs ε₁ near −3.5 and a small ε₂.", "The remaining notes are on the crystal's structure and ground state.", "Another structure of this formula, one from Alexandria in space group Pnma, lies 9 meV per atom below the crystal."]}, "run_times": {"this_property": ["r²SCAN single point with independent-particle optics (4 atoms, 9×9×9 k-mesh, 24 empty bands): 22 s on 4 vCPUs (AMD EPYC)."]}}